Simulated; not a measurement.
{"formula": "TaMnP", "space_group": "Pnma", "property": "altermagnetism and spin splitting", "method": {"name": "r²SCAN", "program": "The DFT code and BoltzTraP2 26.3.1", "known_error": "Its classing of a given order agreed with a second analysis for all 137 antiferromagnets in our tests, and r²SCAN overstated the largest splitting by 40% in the one metal that we set against photoemission (Yang et al., arXiv:2405.12575)."}, "notes": ["A mean splitting is over a k-mesh with points where symmetry allows no splitting, which in our tests made it typically 5% too low, and can hide most of a small one.", "The remaining notes are on the crystal's structure and ground state.", "r²SCAN can give a metal moments that are too large, or that the real one lacks, and can choose the wrong order."], "values": {"is_altermagnet": true, "largest_spin_moment_within_a_sphere_μB": 2.31, "wave_type": "d", "mean_splitting_in_the_top_1_eV_of_filled_states_eV": 0.102, "mean_splitting_in_the_bottom_1_eV_of_empty_states_eV": 0.075, "largest_splitting_in_those_filled_states_eV": 0.496, "largest_spin_polarisation_of_a_current_percent": 11, "is_clearly_below_other_sorts_of_order": null, "best_other_order_less_best_altermagnet_meV_per_magnetic_atom": 37}, "structure": {"cell": {"a": 6.187, "b": 3.489, "c": 7.36}, "sites": [["Ta", "4c", 0.033, 0.25, 0.1664], ["Mn", "4c", 0.1399, 0.25, 0.5614], ["P", "4c", 0.2676, 0.25, 0.8673]], "relaxed_in": "r²SCAN", "starting_structure": "a calculated one from the Materials Project"}, "ground_state": {"method": "r²SCAN", "program": "dft", "energy_above_hull_meV_per_atom": 0, "magnetic_order": "antiferromagnetic"}, "notes_on_the_results": {"notes": ["In the calculated order, spins are parallel out to 3.49 Å, and opposed in all of the Mn–Mn pairs at 4.16 Å and in all at 4.29 Å. The real crystal's pattern can be another.", "It is an altermagnet, of d-wave type. No translation or inversion takes one spin's atoms to the other's, but a twofold screw rotation does. So the two spins' bands are split, with a sign that changes across two surfaces through Γ. Of the orders that were searched, the best that isn't an altermagnet lies 41 meV per Mn higher. That compares the best order of each sort on the structure and k-points of the search's rougher runs, and so leaves out what each gains by relaxing. An order that alternates from cell to cell is no altermagnet. For each of the 7 distinct ways to double the cell, the one that is most like this order was also run, with no atom moved from this order's own relaxed structure. The lowest of those, which alternates across the (100) planes, lies 37 meV per Mn higher. The energy that is given for the best other order counts the lowest of the doubled cells too.", "The splittings leave out spin–orbit coupling, and are between each band and the same band of the other spin at its k-point. The largest splitting found in the top 1 eV of the filled states is 0.50 eV, between −0.51 and −0.01 eV from the Fermi level, at a point near k = (0.31, 0.21, 0.36). Bands are paired in order of energy, which understates a splitting where they cross. By BoltzTraP2, at 300 K and with one relaxation time for both spins, a current is polarised by up to 11%, one way roughly along [1 0 1] and the other way roughly along [1 0 −1]. Here k is in the reciprocal axes of the conventional cell."]}, "run_times": {"this_property": ["BoltzTraP2, band interpolation and Boltzmann transport for one spin (12 atoms, 7 bands, 371 irreducible k-points): 2 s on 16 vCPUs (Intel Xeon).", "r²SCAN single point, 8 runs (spin-polarised): from 3.9 min (12 atoms, 288 k-points) to 9.8 min (24 atoms, 144 k-points) on 4 vCPUs (Intel Xeon), summing to 44 min.", "Together these used 2.9 vCPU-hours."]}}